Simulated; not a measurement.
{"formula": "La4Si2O7S3", "space_group": "I4_1/amd", "property": "vacancy", "of": {"defect": "S vacancy", "site": ["S", "4a", 0, 0.75, 0.125], "charge": 0}, "method": {"name": "r²SCAN supercell, relaxed in a fixed cell", "program": "dft", "known_error": "In 25 pure metals the vacancy's energy was 0.3 eV from the measured one on average and up to 1.1 eV off, and five vacancies other than O's in compounds with a gap were 0.2 to 1.1 eV too low; no alloy or metallic compound was checked, and of magnetic compounds only two oxides, whose O vacancies were 0.3 and 0.9 eV too high."}, "notes": ["It is in a supercell of 64 atoms that repeats every 11.2 Å.", "In the compound the chemical potential of S is at most its element's, and wherever it is lower, the vacancy costs less by as much.", "Only the neutral defect was calculated, though in a crystal with a gap a charged one may cost less.", "An element's sites are numbered in the order in which the structure lists them.", "The remaining notes are on the crystal's structure and ground state.", "The gap in r²SCAN is typically 20 to 30% too narrow, by our tests."], "structure": {"origin_choice": 2, "cell": {"a": 12.159, "c": 14.443}, "sites": [["La", "16g", 0.1709, 0.4209, 0.875], ["La", "16h", 0, 0.0124, 0.3424], ["Si", "16h", 0, 0.1266, 0.0977], ["O", "8e", 0, 0.25, 0.1435], ["O", "16h", 0, 0.0264, 0.1742], ["O", "32i", 0.1164, 0.11, 0.044], ["S", "4a", 0, 0.75, 0.125], ["S", "4b", 0, 0.25, 0.375], ["S", "16f", 0.3506, 0, 0]], "relaxed_in": "r²SCAN", "starting_structure": "a measured one from the Crystallography Open Database"}, "values": {"formation_energy_with_its_atom_put_in_its_element_eV": 4.77, "the_same_with_no_atom_moved_eV": 4.82, "element_as": "orthorhombic S₈ (space group Fddd)", "change_of_net_moment_muB": 0.0}, "ground_state": {"method": "r²SCAN", "program": "dft", "energy_above_hull_meV_per_atom": 0, "magnetic_order": "none"}, "notes_on_the_results": {"notes": ["Of the sites that DFT relaxed, the cheapest is S1.", "Relaxing moves the nearest atoms: 4 La by 0.02 Å outwards; 12 O by 0.03 Å inwards on average.", "The crystal's gap in r²SCAN is 2.98 eV, and the vacancy leaves 2.0 electrons in levels about 0.2 eV under the conduction band. In so small a cell, the vacancy's energy can lie 0.5 eV from a lone one's.", "A learned potential (PET-OMat) gave DFT its first guesses, and found no other low minimum by pushing the atoms around this vacancy. Also relaxed: S3, 0.04 eV higher (its largest move is O's 0.12 Å and its highest filled level lies about 2.2 eV above the valence band). A further site was relaxed only with that potential, which puts S2 higher, though it can misrank them."]}, "run_times": {"this_property": ["The learned potential PET-OMat, relaxations of a supercell with a vacancy (63 atoms, 3 defect positions): 1.9 min on 16 vCPUs (AMD EPYC).", "r²SCAN relaxation in a fixed cell, 3 runs (2×2×2 k-mesh): from 28 s (64 atoms, 5 steps) to 34 s (63 atoms, 6 steps) on 16 vCPUs, summing to 92 s.", "r²SCAN single point, 8 runs: from 16 s (64 atoms, 16 k-points) to 62 s (63 atoms, 2×2×2 k-mesh, spin-polarised) on 16 vCPUs, summing to 4.3 min.", "r²SCAN single point, 2 runs (2×2×2 k-mesh): 18 s (64 atoms) and 36 s (63 atoms) on 4 vCPUs.", "Together these used 2.1 vCPU-hours.", "Its runs, timed or not, include those on the perfect crystal, but not any shared ones behind its element's energy."]}}